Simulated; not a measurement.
{"formula": "La2Ir4CuAs3", "space_group": "P-4m2", "property": "Bader charges", "method": {"name": "r²SCAN, with Bader's analysis of the density", "program": "our DFT code", "known_error": "In our tests on over 100 crystals, our DFT code's and VASP's mean charges of an element differed by 0.01 e in the median, and by about 0.3 e at most, in perchlorates, where our DFT code's match a calculation with all the electrons."}, "notes": ["Sites are numbered by element in the order of the structure's list, and are given only where an element's atoms differ by 0.05 e or more.", "A Bader charge is not an oxidation state: in a salt it's usually smaller, and in an alloy it also counts how the atoms share the space.", "Our own script averages the atoms' charges, and gives any maximum of the density on a bond between two like atoms of a non-metal or metalloid to those atoms.", "Electrons between the atoms, as in an electride, count as an atom's unless the density has a maximum there.", "The values leave out spin–orbit coupling."], "values": {"mean_charges_e": {"La": 1.63, "Ir": -0.76, "Cu": 0.12, "As": -0.11}, "charges_of_unlike_sites_e": {"Ir1": -0.56, "Ir2": -0.57, "Ir3": -0.97, "As1": -0.19, "As2": -0.06}, "mean_basin_volumes_Å3": {"La": 19.8, "Ir": 20.6, "Cu": 12.2, "As": 16.2}}, "structure": {"cell": {"a": 4.228, "c": 10.217}, "sites": [["La", "2g", 0, 0.5, 0.2592], ["Ir", "1a", 0, 0, 0], ["Ir", "1b", 0.5, 0.5, 0], ["Ir", "2g", 0, 0.5, 0.6277], ["Cu", "1c", 0.5, 0.5, 0.5], ["As", "1d", 0, 0, 0.5], ["As", "2g", 0, 0.5, 0.8628]], "relaxed_in": "r²SCAN", "starting_structure": "a calculated one from the Alexandria database"}, "ground_state": {"method": "r²SCAN", "program": "our DFT code", "energy_above_hull_meV_per_atom": 18, "magnetic_order": "none"}, "run_times": {"this_property": ["Our DFT code, r²SCAN single point with Bader charges (10 atoms, 486 k-points): 59 s on 4 vCPUs (AMD EPYC)."]}}